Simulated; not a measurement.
{"formula": "VZn3", "space_group": "P4/mmm", "property": "surface energy and work function", "of": {"face": "(1 1 1)", "termination": "VZn3, with VZn3 at 2.20 Å beneath it as cut"}, "method": {"name": "r²SCAN on a slab", "program": "dft", "known_error": "In our r²SCAN tests on four faces of Fe and Ni, work functions were 0.25 to 1.0 eV too low, and Fe's mean surface energy matched measurement; other magnets' are untested."}, "notes": ["The slab was started in the crystal's magnetic order, and no other was tried at the face.", "The surface stress is rough: in our test on one face of a metal, it went from 0.8 to 1.9 N/m with the mesh and the thickness.", "The moments are sizes, for each element's outermost atoms, however deep those lie. Each is within a sphere whose radius is about 0.4 of its atom's shortest bond, so a change in that bond at the face changes the value by that alone.", "The cut breaks 23.8 V–Zn (2.68 to 2.74 Å) and 23.8 Zn–Zn (2.68 to 2.74 Å) bonds per nm², for the two new faces together.", "The slab is bare and stoichiometric. A learned potential (PET-OMat) chose its cut and starting positions, from which r²SCAN relaxed it. A reconstruction may have been missed, and no other thickness was tried.", "The remaining notes are on the crystal's structure and ground state.", "r²SCAN can give a metal moments that are too large, or that the real one lacks, and can choose the wrong order."], "values": {"surface_energy_J_per_m2": 1.44, "work_function_eV": 4.32, "tensile_surface_stress_averaged_over_directions_N_per_m": 0.7, "outer_atoms_move_out_from_slab_middle_A": {"Zn": 0.08, "V": -0.08}, "moment_within_spheres_of_topmost_atoms_μB": {"V": 2.37}, "their_moment_within_spheres_in_the_crystal_μB": {"V": 1.69}}, "structure": {"cell": {"a": 3.877, "c": 3.698}, "sites": [["V", "1a", 0, 0, 0], ["Zn", "1c", 0.5, 0.5, 0], ["Zn", "2e", 0, 0.5, 0.5]], "relaxed_in": "r²SCAN", "starting_structure": "a measured one from the Crystallography Open Database", "slab": {"atoms": 40, "thickness_A": 11.0, "surface_cell": {"a": 5.48, "b": 9.21, "gamma": 90.0}}}, "ground_state": {"method": "r²SCAN", "program": "dft", "energy_above_hull_meV_per_atom": 0, "magnetic_order": "antiferromagnetic"}, "notes_on_the_results": {"notes": ["The remaining notes are on the crystal's structure and ground state.", "The crystal's relaxation began in space group Pm-3m with 4 atoms in the primitive cell, and didn't keep that symmetry."]}, "run_times": {"this_property": ["The learned potential PET-OMat, first guess at the structure, which DFT may not use (8 atoms): 11 s on 4 vCPUs (AMD EPYC).", "The learned potential PET-OMat, screening and relaxations of candidate slabs, 3 runs (at most 96 atoms): from 18 s (1 face) to 2.0 min (13 faces) on 16 vCPUs (AMD EPYC), summing to 2.6 min.", "r²SCAN relaxation in a fixed cell, 3 runs (spin-polarised, cell with vacuum): from 23 s (24 atoms, 49 k-points, 4 steps) to 46 s (40 atoms, 28 k-points, 5 steps) on 16 vCPUs (AMD EPYC), summing to 96 s.", "r²SCAN single point, 6 runs (spin-polarised): from 12 s (8 atoms, 1,800 k-points) to 56 s (40 atoms, 60 k-points, cell with vacuum) on 16 vCPUs (AMD EPYC), summing to 3.2 min.", "Together these used 2.0 vCPU-hours.", "These runs were for 3 cuts of its faces together."]}}